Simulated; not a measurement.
{"formula": "GeSb2Se4", "space_group": "R-3m", "property": "one free layer's structure and bands, and the energy to peel it off the crystal", "method": {"name": "r²SCAN+rVV10, with HSE06 for the gap that is marked so", "program": "dft", "known_error": "In our tests its exfoliation energies lay within the wide scatter of measurements for three crystals and 35% under the one measurement for a fourth, the gaps of 11 monolayers were on average a fifth narrower than tunnelling spectra give on a substrate (which itself narrows them), and the ionisation energies of three dichalcogenides were within 0.15 eV of the usual values on a substrate, so that with the narrow gaps their affinities came out 0.4 to 0.6 eV too large, while wide-gap BN's ionisation energy was 1.5 eV too small. Those tests were all without HSE06."}, "notes": ["Here k is in the reciprocal vectors of the layer's cell.", "The layer's other figures leave out spin–orbit coupling.", "The shortest contact between the crystal's layers is Se–Se.", "The layer was relaxed with about 14 Å of vacuum between its images, keeping its symmetry, and wasn't tested for distortions or unstable vibrations. Its cell is converged to about 0.3% by its stress, with any steps made between relaxations in fixed cells.", "The space group and the ground state are the bulk crystal's, as are the sizes of the errors in the later notes, though their warnings about the method hold for the layer too.", "The remaining notes are on the crystal's structure and ground state.", "The ground state's two gaps alone don't show whether spin–orbit coupling has inverted the bands."], "caution": "Some of these results are doubtful; see the notes after them.", "structure": {"free_layer": {"layer_group_in_its_standard_setting": "p-3m1", "cell": {"a": 3.999, "b": 3.999, "gamma": 120.0}, "columns": ["element", "x", "y", "height_Å"], "atoms": [["Ge", 0.0, 0.0, 0.0], ["Sb", 0.6667, 0.3333, -3.504], ["Sb", 0.3333, 0.6667, 3.504], ["Se", 0.0, 0.0, -5.048], ["Se", 0.3333, 0.6667, -1.594], ["Se", 0.6667, 0.3333, 1.594], ["Se", 0.0, 0.0, 5.048]], "relaxed_in": "r²SCAN+rVV10"}, "bulk_crystal": {"cell": {"a": 4.009, "c": 38.682}, "sites": [["Ge", "3a", 0, 0, 0], ["Sb", "6c", 0, 0, 0.4236], ["Se", "6c", 0, 0, 0.1302], ["Se", "6c", 0, 0, 0.2923]], "relaxed_in": "r²SCAN+rVV10", "starting_structure": "a calculated one from the Open Quantum Materials Database"}}, "values": {"exfoliation_energy_meV_per_Å2": 19.6, "exfoliation_energy_meV_per_atom": 39, "layer_band_gap_eV": 0.78, "layer_gap_is_direct": false, "layer_least_direct_gap_eV": 0.92, "layer_valence_top_at": "a point near k = (0.29, 0.02)", "layer_conduction_bottom_at": "Γ", "layer_band_gap_hse06_eV": 1.0, "layer_band_gap_with_spin_orbit_eV": 0.69, "layer_ionisation_energy_eV": 5.44, "layer_electron_affinity_eV": 4.66, "layer_magnetic_order": "none", "layer_thickness_between_outermost_nuclei_Å": 10.1, "layer_strain_when_freed_percent": -0.2, "layer_spacing_in_the_crystal_Å": 12.89, "shortest_contact_between_layers_Å": 3.65}, "ground_state": {"method": "r²SCAN+rVV10", "program": "dft", "energy_above_hull_meV_per_atom": 30, "magnetic_order": "none"}, "notes_on_the_results": {"notes": ["Where the edges lie is less sure than the gap, since other valleys may come close.", "In HSE06, by the DFT code, at the same positions and without spin–orbit coupling, the layer's gap is 1.00 eV, direct or nearly so. The crystal's gap in HSE06 is 0.41 eV.", "In the DFT code's r²SCAN+rVV10, the layer's gap is 0.69 eV with spin–orbit coupling and 0.78 eV without.", "The remaining notes are on the crystal's structure and ground state.", "In r²SCAN+rVV10, a gap as narrow as this crystal's is often half the real one, or less."]}, "run_times": {"this_property": ["r²SCAN+rVV10 single point, 7 runs (7 atoms): from 6 s (64 k-points, cell with vacuum) to 10 s (192 k-points) on 4 vCPUs (AMD EPYC), summing to 56 s.", "r²SCAN+rVV10 single point (7 atoms, 192 k-points): 6 s on 16 vCPUs (AMD EPYC).", "r²SCAN+rVV10 relaxation in a fixed cell, 3 runs (7 atoms, 64 k-points, cell with vacuum): from 9 s to 10 s (both of those: 5 steps) on 4 vCPUs (AMD EPYC), summing to 29 s.", "r²SCAN+rVV10 single point with band energies, 2 runs (7 atoms, 64 k-points, bands at 72 k-points, cell with vacuum): 8 s each on 16 vCPUs (AMD EPYC).", "r²SCAN+rVV10 single point with band energies, 4 runs (7 atoms, 64 k-points, cell with vacuum): from 9 s to 13 s (both of those: bands at 44 k-points) on 4 vCPUs (AMD EPYC), summing to 40 s.", "HSE06 single point with band energies, 3 runs (7 atoms): from 23 s (100 k-points, bands at 3 k-points) to 41 s (98 k-points, bands at 4 k-points, cell with vacuum) on 16 vCPUs (AMD EPYC), summing to 94 s.", "r²SCAN+rVV10+SOC single point with band energies (7 atoms, 49 k-points, bands at 11 k-points, cell with vacuum): 8 s on 16 vCPUs (AMD EPYC).", "Together these used 41 vCPU-minutes."]}}